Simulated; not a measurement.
{"formula": "WOF4", "space_group": "I4", "property": "doping limits", "method": {"name": "r²SCAN+rVV10 supercells of the charged native defects, at one k-point, corrected for their size, and set against HSE06's band edges", "program": "VASP 6.6.1, with our DFT code for the band edges and the permittivity, and pydefect 0.10.1 for the correction", "known_error": "Where two crystals' limits differed by 0.75 eV or more, the one with the lower value had reached the higher measured carrier density in 26 of 26 p-type pairs, mostly against three oxides, and 36 of 47 n-type ones, and in wide gaps the limits can be too hopeful by 0.7 eV or more."}, "notes": ["The limits are from vacancies of W, O and F; interstitial W, O and F; the antisites F on O, F on W, O on W, W on F, W on O and O on F. Net charges are in brackets, with any spin. With its electrons paired, each is taken at its usual charges, or, if it has none, at growing charges of both signs, up to one that is too great for it, and beyond 4 only as far as its ions' full charges lead. Unpaired electrons are tried where one of those states has a level for them. A listed state needn't be the defect's stable one anywhere in the gap, and at a high charge may include carriers that the host traps beside it. The supercell has 60 atoms, and its images lie 9.8 Å apart. There, at one mean-value k-point, away from Γ, VASP relaxed 99 defect structures with PBEsol, and then, with r²SCAN+rVV10, each defect's best at each charge that it held. A relaxation stops, often at its first step in the second functional, once it is predicted to gain under 4 meV more in the first or 8 meV in the second, and that gain is counted. One that runs out of steps may have up to 50 meV left. The size correction (after Kumagai and Oba) uses a static permittivity of 4.0 to 5.6 by axis.", "A limit is the Fermi level at which the first of these native defects costs nothing, and says nothing of whether a dopant dissolves or is shallow. The growth may be as rich in F as the element is at 0 K, and isn't limited by the hot gas.", "The remaining notes are on the crystal's structure and ground state.", "In a wide-gap oxide of Ti, V, Nb, Ta, Mo or W, the gap in r²SCAN+rVV10 is typically 0 to 15% below the measured edge of absorption, by our tests.", "With spin–orbit coupling a gap in r²SCAN+rVV10 is usually too narrow, so it needn't be nearer the real one than the gap without."], "caution": "Some of these results are doubtful; see the notes after them.", "structure": {"cell": {"a": 6.317, "c": 3.955}, "sites": [["W", "2a", 0, 0, 0], ["O", "2a", 0, 0, 0.4346], ["F", "8c", 0.0857, 0.2746, 0.9186]], "relaxed_in": "r²SCAN+rVV10", "starting_structure": "a calculated one from the Materials Project"}, "values": {"host_band_gap_eV": 6.28, "p_type_limit_above_valence_band_eV": 2.78, "n_type_limit_below_conduction_band_eV": -0.44, "growth_for_these_limits": "the best for each doping", "are_only_lower_bounds": true}, "ground_state": {"method": "r²SCAN+rVV10", "program": "our DFT code", "energy_above_hull_meV_per_atom": 0, "magnetic_order": "none"}, "notes_on_the_results": {"notes": ["Aligned by the mean electrostatic potential, HSE06's valence-band top lies 0.89 eV below r²SCAN+rVV10's, and its conduction-band bottom 0.50 eV above r²SCAN+rVV10's, whose gap is 4.89 eV with the supercell's settings. These values leave out spin–orbit coupling, which narrows the ground state's gap by 0.13 eV. HSE06 can make a gap this wide too narrow, and both limits too hopeful. In our tests the limits were up to 0.7 eV too hopeful in main-group oxides and nitrides, and the gaps fell shortest in salts, while those of titanates and a tantalate were about right. The chemical potentials are bounded by the crystal's competing phases, calculated in our DFT code with r²SCAN+rVV10 at 0 K, and by O₂ at 1000 K and 1 bar, with free energies from CODATA and the NIST-JANAF tables. Any lower form of its own formula is ignored.", "p-type limit: 2.78 eV, counted from the valence-band top into the gap. With the Fermi level there, F on O (+) costs nothing. This is in the growth that favours p-type doping most, with chemical potentials, counted from the elements at 0 K, of −6.22 eV for W, −1.10 eV for O and −2.39 eV for F, in equilibrium with O₂ gas at 1000 K and 1 bar and solid WO₂F₂ from the Materials Project.", "In that growth, with the Fermi level at the valence-band top, the formation energies, in the order in which the donors would pin it, are −2.78 eV for F on O (+), −4.66 eV for the O vacancy (2+), −2.03 eV for the F vacancy (+), −5.77 eV for W on F (6+, spin 1/2), −0.87 eV for the O vacancy (+, spin 1/2), −4.89 eV for W on F (7+), −1.79 eV for W on F (5+), −1.57 eV for W on O (5+, spin 1/2), −0.49 eV for W on O (4+), −0.24 eV for interstitial F (2+, spin 1/2), 0.86 eV for W on F (3+), 1.29 eV for W on O (3+, spin 1/2), 1.28 eV for interstitial F (+), 3.17 eV for W on F (2+, spin 1/2), 3.73 eV for W on O (2+), 13.73 eV for F on W (3+, spin 1), 10.94 eV for F on W (2+, spin 3/2), 6.78 eV for W on F (+), 7.66 eV for W on O (+, spin 1/2) and 12.79 eV for F on W (+, spin 1). Where a defect costs more at a greater charge, by these energies it never takes that charge with the Fermi level in the gap. For interstitial W (6+), a lower form of F on W (3+, spin 1), O on W (2+), O on W (4+), W on F (4+), W on F (8+), W on O (6+) and W on O (8+) there is only a rough estimate from PBEsol, by which each would pin the Fermi level later. F on O (+) has 1 W at 1.88 Å, where O had 1 W at 1.72 Å.", "n-type limit: −0.44 eV, counted from the conduction-band bottom into the gap, and so inside the band. Only with the Fermi level there would O on F (−) cost nothing. In a gap this wide, the error in that edge leaves it open whether n-type doping is hindered. This is in the growth that favours n-type doping most, with chemical potentials, counted from the elements at 0 K, of 0.00 eV for W, −3.32 eV for O and −3.39 eV for F, in equilibrium with elemental W and solid WF₆ from the Materials Project.", "In that growth, with the Fermi level at the conduction-band bottom, the formation energies, in the order in which the acceptors would pin it, are 0.44 eV for O on F (−), 1.00 eV for interstitial F (−), 2.27 eV for interstitial O (2−), 3.57 eV for W on O (3−, spin 1/2), 4.98 eV for W on O (4−, spin 2), 4.12 eV for W on F (3−, spin 1), 3.19 eV for W on O (2−, spin 1), 3.47 eV for W on F (2−, spin 3/2), 1.91 eV for the F vacancy (−, spin 1), 15.13 eV for O on W (6−), 13.05 eV for F on W (5−), 13.07 eV for O on W (5−, spin 1/2), 3.21 eV for W on O (−, spin 1/2), 13.37 eV for F on W (4−, spin 1/2), 14.80 eV for O on W (4−), 3.83 eV for interstitial O (−, spin 1/2), 4.06 eV for W on F (−), 14.08 eV for O on W (3−, spin 1/2), 16.32 eV for F on W (3−), 15.05 eV for O on W (2−), 16.78 eV for F on W (2−, spin 1/2), 17.97 eV for O on W (−, spin 1/2) and 18.48 eV for F on W (−, spin 1). Where a defect costs more at a greater charge, by these energies it never takes that charge with the Fermi level in the gap. For the W vacancy (6−), F on W (7−) and a lower form of O on W (6−) there is only a rough estimate from PBEsol, by which each would pin the Fermi level later. O on F (−) has 1 W at 1.72 Å, where F had 1 W at 1.85 Å.", "The F vacancy (2−), F on W (6−), O on W (8−), O on W (7−) and W on O (5−) are left out, since each doesn't hold that charge here, and gives electrons to the conduction band or to distant atoms. Whether a defect holds a charge was tested only in PBEsol or r²SCAN, so a state that is left out might be held with the Fermi level between r²SCAN's band edge and HSE06's. The n-type limit lies beyond r²SCAN's own band edge, so such a state could pin the Fermi level sooner. A hole or an electron in a wide orbital that is made of a band's own states is taken to move with that band's edge from r²SCAN to HSE06. The formation energies above include that change, which is 0.50 eV for the F vacancy (−, spin 1).", "A self-trapped electron in the perfect crystal, which isn't counted here, costs nothing with the Fermi level 0.72 eV below the conduction-band bottom, so by this method it pins the Fermi level there first."]}, "run_times": {"this_property": ["Our DFT code, r²SCAN single point, 2 runs (6 atoms): 5 s (108 k-points) and 9 s (500 k-points) on 4 vCPUs (AMD EPYC).", "Our DFT code, r²SCAN single point with band energies, 3 runs (6 atoms, 108 k-points): from 6 s (bands at 59 k-points) to 10 s (bands at 113 k-points) on 4 vCPUs (AMD EPYC), summing to 22 s.", "Our DFT code, HSE06 single point with band energies (6 atoms, 81 k-points, bands at 5 k-points): 18 s on 16 vCPUs (AMD EPYC).", "Our DFT code, r²SCAN single point with band energies (6 atoms, 360 k-points, bands at 4 k-points): 7 s on 4 vCPUs (AMD EPYC).", "Our DFT code, r²SCAN DFPT Γ-point phonons, permittivity and Born charges with their ground state (6 atoms, 108 k-points, further k-points of its own for the field's response): 46 s on 4 vCPUs (Intel Xeon Platinum 8223CL).", "pydefect, finite-size charge corrections, 152 runs: 1 to 4 s each on 4 vCPUs, summing to 5.5 min.", "Its runs, timed or not, include those on the perfect crystal, and any on an element, but not those behind its hull of competing phases."]}}